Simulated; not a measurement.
{"formula": "TlP2IO8", "space_group": "C2/m", "property": "band gap", "method": {"name": "HSE06, without phonons or spin–orbit coupling, but for the values that name the coupling", "program": "dft", "known_error": "In our tests on ten halides of Tl or Pb, HSE06 without spin–orbit coupling missed the measured gap by 0.3 eV on average, either way."}, "notes": ["HSE06's band edges were sought on its k-mesh, at points where the ground state's bands lie at or near their edges, and where its own levels pointed to a narrower gap. So a place that symmetry doesn't fix is usually taken from those bands, and is only rough.", "The change that spin–orbit coupling makes to the gap is from HSE06 made self-consistent with it.", "In our tests on five halides of Tl or Pb, HSE06's gap with the coupling was 0.4 to 1.0 eV narrower than the measured one.", "Coordinates of k are in the reciprocal axes of the conventional cell."], "values": {"band_gap_eV": 3.54, "gap_type": "indirect", "valence_top_at": "near k = (0, 0.24, 0)", "conduction_bottom_at": "near k = (0.8, 0, −0.3)", "least_direct_gap_eV": 3.61, "least_direct_gap_at": "Γ", "band_gap_with_spin_orbit_eV": 3.25, "gap_type_with_spin_orbit": "indirect, but nearly direct", "least_direct_gap_with_spin_orbit_eV": 3.27}, "structure": {"cell": {"a": 8.256, "b": 5.337, "c": 8.535, "beta": 95.27}, "sites": [["Tl", "2a", 0, 0, 0], ["P", "4i", 0.3735, 0, 0.6998], ["I", "2c", 0, 0, 0.5], ["O", "4i", 0.2486, 0, 0.55], ["O", "4i", 0.308, 0, 0.8552], ["O", "8j", 0.0156, 0.2643, 0.3201]], "relaxed_in": "r²SCAN", "starting_structure": "a calculated one from the Alexandria database"}, "ground_state": {"method": "r²SCAN", "program": "dft", "energy_above_hull_meV_per_atom": 102, "band_gap_eV": 2.85, "band_gap_with_spin_orbit_eV": 2.59, "magnetic_order": "none"}, "run_times": {"this_property": ["HSE06 single point with band energies, 2 runs (12 atoms): 14 s (18 k-points, bands at 2 k-points) and 29 s (50 k-points, bands at 8 k-points) on 16 vCPUs (Intel Xeon).", "HSE06+SOC single point with band energies (12 atoms, 18 k-points, bands at 2 k-points): 72 s on 16 vCPUs (Intel Xeon).", "Together these used 31 vCPU-minutes."]}}